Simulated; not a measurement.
{"formula": "KIn2PuI6", "space_group": "R3", "property": "band gap", "method": {"name": "HSE06, without phonons or spin–orbit coupling", "program": "dft", "known_error": "We have no test on such magnets, and in our tests on four magnetic dioxides of actinides HSE06 missed the measured gap by 0.3 eV on average."}, "notes": ["The least direct gap is taken within one spin.", "Spin–orbit coupling, which is left out, splits a partly filled f shell, and may change this gap markedly.", "Coordinates of k are in the reciprocal axes of the conventional cell.", "The remaining notes are on the crystal's structure and ground state.", "A partly filled 5f shell has several states in r²SCAN, and a calculation can end in one that is up to 0.1 eV per atom above the lowest, with another gap and another ranking of the magnetic orders.", "r²SCAN puts the filled 5f levels of plutonium too high and the empty ones too low, so the real gap may be much wider than r²SCAN's, as it was by 1.5 to 2 eV in our tests of three dioxides.", "r²SCAN+rVV10 can choose the wrong magnetic order, or give one to a crystal that really has none."], "caution": "The crystal's structure or ground state is in some doubt; see the notes after the results.", "structure": {"cell": {"a": 8.611, "c": 21.22}, "sites": [["K", "3a", 0, 0, 0], ["In", "3a", 0, 0, 0.2035], ["In", "3a", 0, 0, 0.7215], ["Pu", "3a", 0, 0, 0.5153], ["I", "9b", 0.0597, 0.3436, 0.1033], ["I", "9b", 0.0552, 0.674, 0.2741]], "relaxed_in": "r²SCAN+rVV10", "starting_structure": "a calculated one from the Alexandria database"}, "values": {"band_gap_eV": 1.96, "gap_type": "indirect", "valence_top_at": "Γ", "conduction_bottom_at": "zone-boundary point k = (0.5, 0, 0.5)", "least_direct_gap_eV": 2.0, "least_direct_gap_at": "Γ", "band_gap_with_spin_orbit_eV": null}, "ground_state": {"method": "r²SCAN+rVV10", "program": "dft", "energy_above_hull_meV_per_atom": 61, "band_gap_eV": 0.79, "band_gap_with_spin_orbit_eV": 0.83, "magnetic_order": "ferromagnetic", "kind_of_order_is_decided_in_this_method": false}, "notes_on_the_results": {"notes": ["Both edges belong to the majority spin.", "HSE06 with spin–orbit coupling isn't set up here for magnets. The change that the coupling makes in r²SCAN+rVV10 would leave a gap of 2.00 eV, but what it does to this partly filled shell there needn't hold in HSE06.", "The remaining notes are on the crystal's structure and ground state.", "The ground state's moments on plutonium are the spins alone, without the orbital moments that spin–orbit coupling brings. The real moments on plutonium, and their order, may be quite different, or they may vanish.", "The magnetic order is undecided, since the lowest states are too close to rank with confidence.", "The gap depends on the order: in r²SCAN+rVV10 and on the same k-points, another state, with opposed spins and no net moment, has a gap that is 0.07 eV wider.", "A distortion to a lower symmetry shifts atoms by up to 0.02 Å, which is averaged out in the structure that is given."]}, "run_times": {"this_property": ["HSE06 single point with band energies, 2 runs (10 atoms, 3×3×3 k-mesh, bands at 10 k-points, spin-polarised): 19 to 27 min each on 32 vCPUs (Intel Xeon).", "PBEsol+U single point, 2 runs (10 atoms, 8 k-points, spin-polarised): 39 s to 6.0 min each on 4 vCPUs (Intel Xeon).", "PBEsol+U search for the lowest filling of the orbitals (10 atoms, 8 k-points, spin-polarised, light settings): 7.4 min on 4 vCPUs (Intel Xeon).", "Together these used 25 vCPU-hours."]}}